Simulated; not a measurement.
{"formula": "C10H8AgN2O10V4", "space_group": "P-1", "property": "magnetic ground state among collinear orders", "method": {"name": "r²SCAN+rVV10", "program": "dft", "known_error": "On metals of V to Ni other than oxides and halides in our tests, it told rightly whether a magnet has a net moment or is an antiferromagnet in 82 of 96, made strong magnets' net moments 14% too large on average, and gave moments to 13 of 22 that have no magnetic order. Its competing phases and elements may have used any of our builds. Put on one zero, their energies agreed within 0.13 meV per atom in nine of ten, but about one magnetic run in fifty ended in another state."}, "notes": ["The moments are spins alone, and a site's is that within a sphere whose radius is about 0.4 of its atom's shortest bond.", "A label such as V1 counts that element's sites, in the structure's order.", "The polarisation is averaged over about 0.1 eV.", "Without a U, r²SCAN+rVV10 can turn an insulating salt or complex with moments into a metal.", "r²SCAN+rVV10 can give a metal moments that are too large, or that the real one lacks, and can choose the wrong order."], "caution": "Some of these results are doubtful; see the notes after them.", "structure": {"cell": {"a": 3.537, "b": 10.353, "c": 20.99, "alpha": 89.56, "beta": 89.28, "gamma": 83.95}, "sites": [["Ag", "2i", 0.0264, 0.0781, 0.2468], ["V", "2i", 0.2376, 0.5197, 0.0593], ["V", "2i", 0.2479, 0.4893, 0.5603], ["V", "2i", 0.2777, 0.4402, 0.2159], ["V", "2i", 0.2825, 0.3803, 0.7051], ["C", "2i", 0.1921, 0.9342, 0.3695], ["C", "2i", 0.2497, 0.0614, 0.863], ["C", "2i", 0.2152, 0.8459, 0.889], ["C", "2i", 0.3358, 0.1463, 0.3742], ["C", "2i", 0.3032, 0.9109, 0.4316], ["C", "2i", 0.3777, 0.087, 0.9228], ["C", "2i", 0.343, 0.8645, 0.9498], ["C", "2i", 0.4457, 0.1305, 0.4368], ["C", "2i", 0.4303, 0.9875, 0.968], ["C", "2i", 0.4363, 0.0104, 0.467], ["O", "2i", 0.1867, 0.6664, 0.0819], ["O", "2i", 0.2057, 0.619, 0.6004], ["O", "2i", 0.2369, 0.5568, 0.2915], ["O", "2i", 0.2394, 0.5436, 0.4671], ["O", "2i", 0.2426, 0.4972, 0.7807], ["O", "2i", 0.2452, 0.5254, 0.9632], ["O", "2i", 0.2747, 0.4257, 0.1307], ["O", "2i", 0.2871, 0.3643, 0.6196], ["O", "2i", 0.3262, 0.2934, 0.2411], ["O", "2i", 0.3233, 0.2352, 0.7312], ["N", "2i", 0.1709, 0.9425, 0.8459], ["N", "2i", 0.2101, 0.0499, 0.3409], ["H", "2i", 0.0838, 0.8595, 0.3414], ["H", "2i", 0.2105, 0.1373, 0.8271], ["H", "2i", 0.1446, 0.7515, 0.8741], ["H", "2i", 0.3492, 0.2378, 0.3496], ["H", "2i", 0.2829, 0.8146, 0.4509], ["H", "2i", 0.4371, 0.185, 0.9324], ["H", "2i", 0.3672, 0.7825, 0.9823], ["H", "2i", 0.546, 0.2128, 0.4602]], "relaxed_in": "r²SCAN+rVV10", "starting_structure": "a measured one from the Crystallography Open Database"}, "values": {"magnetic_order": "ferromagnetic", "kind_of_order_is_decided_in_this_method": false, "net_moment_μB_per_formula_unit": 1.0, "magnetisation_T": 0.03, "site_moments_μB": {"V1": 0.2, "V2": 0.19, "V3": 0.24, "V4": 0.21, "O7": -0.06, "O8": -0.06, "O9": -0.03, "O10": -0.03}, "spin_polarisation_at_fermi_level_percent": 100, "whole_band_gap_of_the_insulating_spin_eV": 1.42, "list_of_orders": [{"order": "spins opposed in none of the V3–V4 pairs at 3.05 Å, none of the V1–V1 pairs at 3.08 Å, none at 3.54 Å, none of the V2–V2 pairs at 3.54 Å, none of the V3–V3 pairs at 3.54 Å and all of the V3–V4 pairs at 8.63 Å", "energy_meV_per_magnetic_atom": 0.0}, {"order": "parallel spins", "energy_meV_per_magnetic_atom": 0}, {"order": "spins opposed in none of the V3–V4 pairs at 3.05 Å, all of the V1–V1 pairs at 3.08 Å, none at 3.54 Å, none of the V2–V2 pairs at 3.54 Å, none of the V3–V3 pairs at 3.54 Å and none of the V3–V4 pairs at 8.63 Å", "energy_meV_per_magnetic_atom": 0.6}]}, "ground_state": {"method": "r²SCAN+rVV10", "program": "dft", "energy_above_hull_meV_per_atom": 188}, "notes_on_the_results": {"notes": ["By their coarse meshes of k-points, the list's energies can be several meV off.", "The magnetic order is undecided, since the lowest states are too close to rank with confidence. One of them has opposed spins and no net moment, and the values are for another. The pairs that O bridges at over 140° are V–O–V at 3.38 Å (142°).", "This is the lowest state found from 18 collinear starts. The list's distances and energies, per V, are from rougher runs with fewer k-points, on the structure relaxed from parallel spins. With the full k-points, and relaxed only where that promised a gain, the best other state lies within 0.1 meV per V of it. The list leaves out further states, from +0.6 up.", "The ground state's Fermi level lies about 0.4 eV above a gap of about 0.4 eV, with 2 electrons between them for every 70 atoms, and about 0.3 eV below a gap of about 0.3 eV, with 2 holes between them for every 70 atoms. It is a half-metal, with its gap in the minority spin."]}}